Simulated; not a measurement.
{"formula": "BaY2Si3O10", "space_group": "P2_1/m", "property": "Seebeck coefficient against doping and temperature", "of": {"carriers": "electrons"}, "method": {"name": "Boltzmann equation at a constant relaxation time, on r²SCAN's bands with spin–orbit coupling", "program": "The DFT code and BoltzTraP2 26.3.1", "known_error": "In our only tests with gaps over 1 eV in r²SCAN, on three oxides and TiCoSb, whose gaps reach 2.2 eV, it fell short of all 14 measured coefficients, typically by a third. Our checks add no k-points between the lines that a note describes, so a value can occasionally be off by several times what they show, above all where many bands cross near an edge, as in a supercell."}, "notes": ["Each mass is that of one parabolic band with as many electrons and the same conductivity or Seebeck coefficient.", "The values without an axis are for grains of all orientations side by side. In so low a symmetry the axes are the conductivity's principal ones, which are found anew at each doping and temperature.", "While one sign of carrier conducts, the coefficient depends on how the relaxation time changes with energy, and not on its length. The second set of values has scattering in proportion to the density of states, which in doped crystals missed measurements by more, nearly always falling short, and sometimes had the wrong sign.", "The highest power factor is sought among the dopings of 10¹⁷ to 10²¹ per cm³ that give the coefficient the carriers' own sign, and leave the Fermi level within 0.5 eV of the gap.", "Doping only moves the Fermi level in the static crystal's bands, which is crude at 10²¹ per cm³. Phonon drag and polarons are left out, and whether the crystal can be so doped or so heated isn't calculated.", "The remaining notes are on the crystal's structure and ground state.", "The gap in r²SCAN is typically 20 to 30% too narrow, by our tests."], "structure": {"cell": {"a": 5.414, "b": 12.2, "c": 6.867, "beta": 106.5}, "sites": [["Ba", "2e", 0.2381, 0.25, 0.4827], ["Y", "4f", 0.1581, 0.599, 0.1842], ["Si", "2e", 0.418, 0.25, 0.0119], ["Si", "4f", 0.3045, 0.5615, 0.7135], ["O", "2e", 0.1249, 0.25, 0.8656], ["O", "2e", 0.6281, 0.25, 0.8858], ["O", "4f", 0.1032, 0.5506, 0.8514], ["O", "4f", 0.1637, 0.6229, 0.5033], ["O", "4f", 0.4326, 0.0547, 0.6903], ["O", "4f", 0.4523, 0.1428, 0.1613]], "relaxed_in": "r²SCAN", "starting_structure": "a measured one from the Crystallography Open Database"}, "values": {"net_doping_per_cm3": [1e+18, 1e+19, 1e+20, 1e+21], "seebeck_coefficient_microvolt_per_K": {"300 K": [-398, -208, -66, null], "600 K": [-489, -294, -120, -31], "900 K": [-543, -346, -163, -50]}, "seebeck_coefficient_with_scattering_by_density_of_states_microvolt_per_K": {"300 K": [-352, -166, -39, null], "600 K": [-439, -245, -78, 65], "900 K": [-489, -292, -110, 45]}, "seebeck_coefficient_by_axis_microvolt_per_K": {"best conducting": {"300 K": [-399, -209, -68, null], "600 K": [-492, -297, -125, -61], "900 K": [-551, -355, -174, -81]}, "second": {"300 K": [-398, -208, -66, null], "600 K": [-488, -293, -119, null], "900 K": [-540, -343, -157, null]}, "third": {"300 K": [-397, -207, -63, null], "600 K": [-486, -290, -116, null], "900 K": [-537, -340, -155, null]}}, "conductivity_over_relaxation_time_1e18_per_ohm_m_s": {"300 K": [0.058, 0.57, 5.3, null], "600 K": [0.055, 0.54, 5.1, 23], "900 K": [0.05, 0.49, 4.6, 20]}, "conductivity_over_relaxation_time_by_axis_1e18_per_ohm_m_s": {"best conducting": {"300 K": [0.064, 0.64, 6.1, null], "600 K": [0.062, 0.62, 5.9, 35], "900 K": [0.058, 0.57, 5.4, 31]}, "second": {"300 K": [0.055, 0.54, 5.0, null], "600 K": [0.052, 0.52, 4.8, 17], "900 K": [0.047, 0.46, 4.2, 15]}, "third": {"300 K": [0.054, 0.53, 4.9, null], "600 K": [0.051, 0.5, 4.6, 16], "900 K": [0.045, 0.45, 4.0, 15]}}, "fermi_level_above_the_conduction_band_bottom_eV": {"300 K": [-0.05, 0.01, 0.15, null], "600 K": [-0.17, -0.04, 0.14, 0.48], "900 K": [-0.3, -0.12, 0.1, 0.43]}, "conductivity_mass_in_electron_masses": {"300 K": [0.49, 0.49, 0.53, null], "600 K": [0.51, 0.52, 0.55, 1.2], "900 K": [0.57, 0.57, 0.62, 1.4]}, "seebeck_mass_in_electron_masses": {"300 K": [0.48, 0.48, 0.49, null], "600 K": [0.48, 0.48, 0.49, 0.51], "900 K": [0.49, 0.49, 0.5, 0.57]}, "highest_power_factor_over_relaxation_time_1e10_W_per_m_K2_s": {"300 K": 2.8, "600 K": 7.5, "900 K": 12}, "doping_at_that_power_factor_per_cm3": {"300 K": 3e+19, "600 K": 7e+19, "900 K": 1e+20}, "seebeck_coefficient_at_that_power_factor_microvolt_per_K": {"300 K": -132, "600 K": -143, "900 K": -155}, "gap_of_these_bands_eV": 5.63}, "ground_state": {"method": "r²SCAN", "program": "dft", "energy_above_hull_meV_per_atom": 0, "magnetic_order": "none"}, "notes_on_the_results": {"notes": ["The bands have a gap of 5.63 eV, against a gap of 5.63 eV without spin–orbit coupling.", "The sums count the calculated bands' states within 1.2 eV of the band edges, with BoltzTraP2's limit on the Fermi function's argument (fd._FD_XMAX) set to 60. For the second set, our script finds the mean squared velocity at each energy in bins of 0.005 meV, on up to eight randomly shifted k-meshes.", "BoltzTraP2 interpolated the bands from 336 k-points that symmetry leaves distinct, and misses further points near the edges by about 1 meV. The crystal's lattice planes lie up to 12.2 Å apart, so each k-point near a band edge was put on a line of 12 across the zone, at right angles to those planes. As a check, the sums were repeated with lines of half as many, and with a Fourier series that is smoother from one line to the next, each time with other random shifts. That changes the given tables of Seebeck coefficients and conductivities by 4% or less, with a coefficient's size taken as at least 86 μV/K and at most 500. Any that it changes by over 5%, or doesn't give, is null, as is an axis's coefficient wherever its conductivity is. So is any mass or power factor that rests on one, or itself changes by over 10%, or whose best doping isn't settled.", "A Seebeck coefficient is also null where the Fermi level would lie over 0.5 eV beyond the gap, which wasn't calculated."]}, "run_times": {"this_property": ["r²SCAN+SOC single point with band energies, 3 runs (32 atoms, 24 k-points): from 39 s (bands at 25 k-points) to 1.7 min (bands at 92 k-points) on 16 vCPUs (AMD EPYC), summing to 3.6 min.", "r²SCAN+SOC single point with band energies, 2 runs (32 atoms, 24 k-points): 4.2 min (bands at 113 k-points) and 4.8 min (bands at 112 k-points) on 16 vCPUs (Intel Xeon).", "BoltzTraP2, band interpolation and Boltzmann transport, 3 runs (32 atoms, 23 bands): from 27 s to 34 s (both of those: 336 irreducible k-points) on 4 vCPUs (AMD EPYC), summing to 94 s.", "Together these used 3.5 vCPU-hours."]}}